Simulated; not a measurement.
{"formula": "C11H16N2O6Zn", "space_group": "P1", "property": "spontaneous polarisation and its reversal", "method": {"name": "r²SCAN+rVV10, with a search for a non-polar structure from which the Berry phase could be followed, at 0 K", "program": "The DFT code, with our own scripts for that search", "known_error": "The search can miss a real ferroelectric, as in our tests it did NaNO₂, which reverses by turning its groups."}, "notes": ["The remaining notes are on the crystal's structure and ground state.", "The gap in r²SCAN+rVV10 is typically 20 to 30% too narrow, by our tests."], "structure": {"cell": {"a": 6.108, "b": 6.914, "c": 8.677, "alpha": 101.89, "beta": 104.39, "gamma": 112.24}, "sites": [["N", "1a", -0.0018, 0.0041, 0], ["N", "1a", 0.3488, 0.6954, 0.3934], ["H", "1a", 0.0405, 0.2438, 0.8786], ["H", "1a", 0.113, 0.57, 0.2154], ["H", "1a", 0.1634, 0.0605, 0.8185], ["H", "1a", 0.1299, 0.6432, 0.5428], ["H", "1a", 0.1507, 0.2295, 0.3344], ["H", "1a", 0.1828, -0.0161, 0.3172], ["H", "1a", 0.3468, 0.2976, 0.1199], ["H", "1a", 0.4494, 0.6494, 0.9764], ["H", "1a", 0.4438, 0.4433, 0.8469], ["H", "1a", 0.4912, 0.8565, 0.8123], ["H", "1a", 0.598, 0.7632, 0.2665], ["H", "1a", 0.6519, 0.1971, 0.4224], ["H", "1a", 0.6343, 0.436, 0.4053], ["H", "1a", 0.8255, 0.3774, 0.1152], ["H", "1a", 0.8781, 0.047, 0.047], ["H", "1a", 0.9843, 0.9833, 0.5288], ["Zn", "1a", 0.8973, 0.6668, 0.9552], ["C", "1a", 0.0028, 0.0694, 0.8477], ["C", "1a", 0.2594, 0.1303, 0.1265], ["C", "1a", 0.2671, 0.1494, 0.307], ["C", "1a", 0.3218, 0.7217, 0.5435], ["C", "1a", 0.414, 0.0128, 0.0811], ["C", "1a", 0.5257, 0.8408, 0.6951], ["C", "1a", 0.5385, 0.2856, 0.4332], ["C", "1a", 0.5675, 0.3587, 0.6169], ["C", "1a", 0.5835, 0.7883, 0.3906], ["C", "1a", 0.7698, 0.9348, 0.6924], ["C", "1a", 0.7973, 0.908, 0.5356], ["O", "1a", 0.2934, 0.8041, 0.0074], ["O", "1a", 0.3779, 0.2915, 0.6587], ["O", "1a", 0.5334, 0.5532, 0.9646], ["O", "1a", 0.6474, 0.1225, 0.1212], ["O", "1a", 0.795, 0.4906, 0.7182], ["O", "1a", 0.9667, 0.4939, 0.1023]], "relaxed_in": "r²SCAN+rVV10", "starting_structure": "a measured one from the Crystallography Open Database"}, "values": {"spontaneous_polarisation_μC_per_cm2": null, "switching_barrier_upper_bound_meV_per_atom": null, "polar_well_depth_upper_bound_meV_per_atom": null, "ideal_switching_field_upper_bound_MV_per_cm": null}, "ground_state": {"method": "r²SCAN+rVV10", "program": "dft", "energy_above_hull_meV_per_atom": 128, "magnetic_order": "none"}, "notes_on_the_results": {"notes": ["No polarisation is given. It would be the change from a non-polar structure that lies halfway between the crystal and a copy with its whole polarisation reversed. No such structure was found in the crystal's own cell that the atoms could reach by moving directly, without colliding. A non-polar structure that leads to no such copy may still lie nearby. Each atom is taken straight to a nearby place of its kind in the reversed copy, so routes on which a group turns far, and most on which layers slide, aren't tried."]}}